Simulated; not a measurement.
{"formula": "Ba2NiCl6", "space_group": "P2_1/c", "property": "altermagnetism and spin splitting", "method": {"name": "r²SCAN+U+rVV10 (U = 2.4 eV on Ni)", "program": "dft", "known_error": "Its classing of a given order agreed with a second analysis for all 137 antiferromagnets in our tests, and r²SCAN overstated the largest splitting by 40% in the one metal that we set against photoemission (Yang et al., arXiv:2405.12575)."}, "notes": ["These values belong to the calculated collinear order, which may well not be the real one, and another order would have others.", "The remaining notes are on the crystal's structure and ground state.", "In our tests on five chlorides and bromides, the gap in r²SCAN with a U was up to 1.5 eV too narrow.", "r²SCAN+U+rVV10 can choose the wrong magnetic order, or give one to a crystal that really has none."], "caution": "Some of these results are doubtful; see the notes after them.", "values": {"is_altermagnet": true, "largest_spin_moment_within_a_sphere_μB": 1.68, "wave_type": "d", "mean_splitting_in_the_top_1_eV_of_filled_states_eV": 0.013, "mean_splitting_in_the_bottom_1_eV_of_empty_states_eV": 0.002, "largest_splitting_in_those_filled_states_eV": 0.079, "is_clearly_below_other_sorts_of_order": false, "best_other_order_less_best_altermagnet_meV_per_magnetic_atom": 0.4}, "structure": {"cell": {"a": 6.577, "b": 7.515, "c": 11.529, "beta": 123.71}, "sites": [["Ba", "4e", 0.2804, 0.0904, 0.7445], ["Ni", "2a", 0, 0, 0], ["Cl", "4e", 0.1744, 0.0088, 0.2455], ["Cl", "4e", 0.2139, 0.7158, 0.0378], ["Cl", "4e", 0.3408, 0.1731, 0.0364]], "relaxed_in": "r²SCAN+U+rVV10 (U = 2.4 eV on Ni)", "starting_structure": "a calculated one from the Alexandria database"}, "ground_state": {"method": "r²SCAN+U+rVV10", "program": "dft", "energy_above_hull_meV_per_atom": 11, "magnetic_order": "antiferromagnetic"}, "notes_on_the_results": {"notes": ["In the calculated order, spins are parallel out to 6.58 Å, and opposed in all of the Ni–Ni pairs at 6.88 Å and in all at 6.97 Å. The real crystal's pattern can be another.", "It is an altermagnet, of d-wave type. No translation or inversion takes one spin's atoms to the other's, but a twofold screw rotation does. So the two spins' bands are split, with a sign that changes across two surfaces through Γ. Of the orders that were searched, the best that isn't an altermagnet lies within 0.5 meV per Ni of it, which is too close to rank. That compares the best order of each sort on the structure and k-points of the search's rougher runs, and so leaves out what each gains by relaxing. An order that alternates from cell to cell is no altermagnet. For each of the 7 distinct ways to double the cell, the one that is most like this order was also run, with no atom moved from this order's own relaxed structure. The lowest of those, which alternates across the (100) planes, lies within 0.5 meV per Ni of it, which is too close to rank. The energy that is given for the best other order counts the lowest of the doubled cells too.", "The splittings leave out spin–orbit coupling, and are between each band and the same band of the other spin at its k-point. A mean splitting is over a mesh of 251 k-points that is skewed to keep off the planes where symmetry allows no splitting. The largest splitting found in the top 1 eV of the filled states is 0.079 eV, between −0.90 and −0.82 eV from the valence top, at a point near k = (0.22, 0.24, −0.68). Bands are paired in order of energy, which understates a splitting where they cross. Here k is in the reciprocal axes of the conventional cell."]}, "run_times": {"this_property": ["r²SCAN+U+rVV10 single point with band energies (18 atoms, 90 k-points, bands at 125 k-points, spin-polarised): 70 s on 16 vCPUs (Intel Xeon).", "r²SCAN+U+rVV10 single point, 8 runs (spin-polarised): from 20 s to 66 s (both of those: 36 atoms, 32 k-points) on 16 vCPUs, summing to 5.5 min.", "Together these used 1.8 vCPU-hours."]}}